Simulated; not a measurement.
{"pair": "Br–Tc", "atomic_numbers": [35, 43], "series": ["Short-range repulsion between Br and another atom", "Short-range repulsion between Tc and another atom"], "about": "The energy of two neutral atoms as they're pushed together, over that of the separate atoms in the same method. It sets how an ion scatters and slows in plasma etching, sputtering and implantation. Each value is that of the lowest electronic state found with the nuclei at rest. A real collision can be too fast to stay in that state, and can eject electrons, and in a solid the neighbours change the last few eV.", "method": "All-electron calculations in PySCF, spin-unrestricted, with scalar relativity (spin-free X2C), Gaussian nuclei, density fitting and no spin–orbit coupling. The basis is Dyall's uncontracted all-electron triple-zeta one, to which we added even-tempered diffuse functions, and d and f functions in its gaps. It has no counterpoise correction. Of the functionals, r²SCAN is the main one, and only ωB97M-V has a term for dispersion.", "search": "At each distance r²SCAN searched the spins and the numbers of filled σ, π, δ and φ orbitals, in the like double-zeta basis, with real orbitals and the symmetry C2v. It moved one electron at a time, tried the neighbouring distances' configurations and orbitals, and tried opposite spins on the two atoms. The other methods ranked up to twelve of its configurations within 2 eV of its lowest, in that basis. Its own lowest few and each of theirs were then run in the triple-zeta basis, where each method gives its lowest. They all start from r²SCAN's orbitals, so they can miss a state that it puts higher or lacks, as where Hartree–Fock would part the two spins further, or slide into another of the same symmetry. No solution's stability was tested, so one may be a saddle point, and too high. For each free atom, up to eight within 2 eV were run in every method. A d-block atom was also run from every high-spin filling of its s and d orbitals, and of their hybrids. Under about 100 eV, Hartree–Fock then made a like search of its own for the pair, and gives the lower of its two results. MP2 and CCSD(T) weren't run on that search's states. Since r²SCAN doesn't keep Tc's d⁵s², every method, with MP2 and CCSD(T), was also run under about 15 eV from the free atoms' Hartree–Fock orbitals, with Tc in that state and any spins opposed, and gives its lowest result.", "correlated_methods": "CCSD(T) is unrestricted MP2 in the triple-zeta basis, plus the difference between CCSD(T) and MP2 in the double-zeta one, without its highest empty orbitals. For the pair it's the lowest over the configurations that are lowest in r²SCAN, ωB97M-V or MP2. A run with an amplitude over 0.6 has broken down, and isn't counted, for the pair or for an atom. CCSD(T) also needs the same Hartree–Fock determinant in both bases. So under 100 eV it isn't given where a jump in the difference between their MP2 correlation energies suggests otherwise, as at about 0.2% of points. MP2 and CCSD(T) correlate the outer 32 of the 78 electrons, and are given only at distances where a gap still lies between those and the rest. In MP2 tests of four heavy pairs that freeze shallow shells, that raised the repulsion by up to 4% at 20 to 110 eV, and by up to 16% at a few eV.", "formulas": "ZBL, Kr–C and Molière aren't calculations of this pair. They're the general screened Coulomb formulas that simulators of sputtering and implantation use, with the last two on Firsov's screening length, as in SDTrimSP's manual (Mutzke et al., report IPP 2019-02).", "numerical_checks": "A sample of 89 pairs was searched again, about twice as widely. Atoms with open d shells are the hardest to search, and there is one such atom in 39 of those pairs, and two in 14. Of the sample's 1845 distances, the second search was over 0.05 eV lower at 5 (at worst by 0.08 eV, for Mg–La at 2.2 Å, or 4% of its energy of 2.11 eV), and the first at 4 (at worst by 0.12 eV, for Br–Zr at 2 Å, or 7.1% of its energy of -1.67 eV). At 24 test geometries of 12 pairs, a much finer grid, exact integrals on the same density, and dropping fewer nearly dependent functions each moved r²SCAN's repulsion by at most 0.004 eV, and at most 0.7%.", "lab_check": "This sort of pair hasn't been checked against measurements, which we have only for pairs of noble gases. Pairs of noble gases missed our check against 26 curves of 14 pairs, which were fitted to the scattering of fast beams between 1954 and 1974, and mostly come from one review (Leonas, Sov. Phys. Usp. 15, 266 (1973)). At the middles of those curves, from 0.4 to 78 eV, r²SCAN's closest approach is off by a mean 5.4% (the mark was 5%, the signed mean is +3.7% and the worst 13%), CCSD(T)'s by 5.4% and the ZBL formula's by 9.7%. In its changes between pairs, of a mean 0.61 Å, r²SCAN is off by 21% (the mark was a third), with the right sign in 219 of the 222 over 0.1 Å.", "doubts": ["Some of these results are doubtful; see the notes after them."], "free_atoms_in_r²SCAN": {"Br": {"spin": 1, "highest_filled_level_eV": -7.75}, "Tc": {"spin": 5, "highest_filled_level_eV": -3.62}}, "energies_eV": [{"distance_Å": 0.3, "r²SCAN": 9373.4, "LDA": 9349.3, "PBE0": 9368.6, "ωB97M-V": 9373.9, "Hartree–Fock": 9389.8, "ZBL": 9472.3, "Kr–C": 9146.5, "Molière": 9634.6}, {"distance_Å": 0.35, "r²SCAN": 6249.0, "LDA": 6229.4, "PBE0": 6244.3, "ωB97M-V": 6248.8, "Hartree–Fock": 6259.0, "ZBL": 6363.6, "Kr–C": 6149.5, "Molière": 6766.3}, {"distance_Å": 0.4, "r²SCAN": 4375.2, "LDA": 4359.0, "PBE0": 4371.7, "ωB97M-V": 4375.4, "Hartree–Fock": 4384.7, "ZBL": 4423.7, "Kr–C": 4267.6, "Molière": 4902.5}, {"distance_Å": 0.45, "r²SCAN": 3176.9, "LDA": 3163.0, "PBE0": 3175.1, "ωB97M-V": 3178.0, "Hartree–Fock": 3191.2, "MP2": 3180.6, "CCSD(T)": 3183.2, "ZBL": 3160.5, "Kr–C": 3038.2, "Molière": 3632.0}, {"distance_Å": 0.5, "r²SCAN": 2269.1, "LDA": 2258.7, "PBE0": 2267.4, "ωB97M-V": 2269.6, "Hartree–Fock": 2276.2, "MP2": 2269.8, "CCSD(T)": 2271.5, "ZBL": 2309.0, "Kr–C": 2209.3, "Molière": 2735.3}, {"distance_Å": 0.6, "r²SCAN": 1218.9, "LDA": 1211.4, "PBE0": 1218.1, "ωB97M-V": 1219.6, "Hartree–Fock": 1224.8, "MP2": 1218.1, "CCSD(T)": 1219.7, "ZBL": 1298.4, "Kr–C": 1229.4, "Molière": 1606.0}, {"distance_Å": 0.7, "r²SCAN": 715.8, "LDA": 709.8, "PBE0": 715.3, "ωB97M-V": 716.4, "Hartree–Fock": 721.7, "MP2": 715.0, "CCSD(T)": 716.6, "ZBL": 769.4, "Kr–C": 721.1, "Molière": 973.5}, {"distance_Å": 0.8, "r²SCAN": 445.4, "LDA": 440.1, "PBE0": 445.1, "ωB97M-V": 446.0, "Hartree–Fock": 451.6, "MP2": 444.7, "CCSD(T)": 446.4, "ZBL": 474.1, "Kr–C": 439.7, "Molière": 603.2}, {"distance_Å": 0.9, "r²SCAN": 283.4, "LDA": 278.7, "PBE0": 283.2, "ωB97M-V": 284.0, "Hartree–Fock": 289.6, "MP2": 282.8, "CCSD(T)": 284.5, "ZBL": 301.1, "Kr–C": 276.0, "Molière": 379.9}, {"distance_Å": 1.0, "r²SCAN": 180.7, "LDA": 176.5, "PBE0": 180.5, "ωB97M-V": 181.3, "Hartree–Fock": 187.4, "MP2": 180.0, "CCSD(T)": 181.7, "ZBL": 196.1, "Kr–C": 177.0, "Molière": 242.2}, {"distance_Å": 1.1, "r²SCAN": 115.2, "LDA": 111.4, "PBE0": 115.0, "ωB97M-V": 115.7, "Hartree–Fock": 121.6, "MP2": 114.0, "CCSD(T)": 116.0, "ZBL": 130.5, "Kr–C": 115.4, "Molière": 156.1}, {"distance_Å": 1.2, "r²SCAN": 73.26, "LDA": 69.6, "PBE0": 73.08, "ωB97M-V": 73.69, "Hartree–Fock": 79.55, "MP2": 71.75, "CCSD(T)": 73.64, "ZBL": 88.55, "Kr–C": 76.22, "Molière": 101.4}, {"distance_Å": 1.3, "r²SCAN": 46.5, "LDA": 43.18, "PBE0": 46.31, "ωB97M-V": 46.79, "Hartree–Fock": 52.17, "MP2": 45.06, "CCSD(T)": 46.76, "ZBL": 61.14, "Kr–C": 50.84, "Molière": 66.31}, {"distance_Å": 1.4, "r²SCAN": 29.45, "LDA": 26.38, "PBE0": 29.26, "ωB97M-V": 29.63, "Hartree–Fock": 34.5, "MP2": 28.11, "CCSD(T)": 29.61, "ZBL": 42.89, "Kr–C": 34.17, "Molière": 43.63}, {"distance_Å": 1.5, "r²SCAN": 18.08, "LDA": 15.61, "PBE0": 18.02, "ωB97M-V": 18.39, "Hartree–Fock": 22.31, "MP2": 17.28, "CCSD(T)": 18.54, "ZBL": 30.53, "Kr–C": 23.12, "Molière": 28.86}, {"distance_Å": 1.6, "r²SCAN": 10.3, "LDA": 8.316, "PBE0": 10.23, "ωB97M-V": 10.58, "Hartree–Fock": 14.15, "MP2": 9.932, "CCSD(T)": 10.79, "ZBL": 22.03, "Kr–C": 15.73, "Molière": 19.17}, {"distance_Å": 1.8, "r²SCAN": 1.716, "LDA": 0.098, "PBE0": 1.681, "ωB97M-V": 1.921, "Hartree–Fock": 4.952, "MP2": 1.531, "CCSD(T)": 2.157, "ZBL": 11.88, "Kr–C": 7.369, "Molière": 8.558}, {"distance_Å": 2.0, "r²SCAN": -1.847, "LDA": -3.142, "PBE0": -1.849, "ωB97M-V": -1.708, "Hartree–Fock": 0.358, "MP2": -1.724, "CCSD(T)": -1.395, "ZBL": 6.661, "Kr–C": 3.5, "Molière": 3.868}, {"distance_Å": 2.2, "r²SCAN": -3.097, "LDA": -4.131, "PBE0": -3.085, "ωB97M-V": -3.018, "Hartree–Fock": -1.883, "MP2": -2.779, "CCSD(T)": -2.544, "ZBL": 3.854, "Kr–C": 1.68, "Molière": 1.766}], "closest_approach": {"about": "The turning point of a head-on collision with that energy in the centre-of-mass frame, by interpolating each method's energies.", "values": [{"energy_eV": 1, "distance_Å": {"r²SCAN": 1.829, "LDA": 1.766, "PBE0": 1.827, "ωB97M-V": 1.837, "Hartree–Fock": 1.962, "MP2": 1.822, "CCSD(T)": 1.847, "ZBL": 2.73, "Kr–C": 2.343, "Molière": 2.346}, "formulas'_errors_in_%_of_r²SCAN's_distance": {"ZBL": 49.3, "Kr–C": 28.1, "Molière": 28.3}, "of_the_methods_but_Hartree–Fock": {"spread_in_%_of_r²SCAN's_distance": 4.4, "against_ZBL": "all stop the atoms closer together"}}, {"energy_eV": 3, "distance_Å": {"r²SCAN": 1.756, "LDA": 1.707, "PBE0": 1.755, "ωB97M-V": 1.763, "Hartree–Fock": 1.869, "MP2": 1.748, "CCSD(T)": 1.77, "ZBL": 2.295, "Kr–C": 2.042, "Molière": 2.065}, "formulas'_errors_in_%_of_r²SCAN's_distance": {"ZBL": 30.7, "Kr–C": 16.3, "Molière": 17.6}, "of_the_methods_but_Hartree–Fock": {"spread_in_%_of_r²SCAN's_distance": 3.6, "against_ZBL": "all stop the atoms closer together"}}, {"energy_eV": 10, "distance_Å": {"r²SCAN": 1.605, "LDA": 1.573, "PBE0": 1.604, "ωB97M-V": 1.609, "Hartree–Fock": 1.673, "MP2": 1.599, "CCSD(T)": 1.613, "ZBL": 1.858, "Kr–C": 1.719, "Molière": 1.761}, "formulas'_errors_in_%_of_r²SCAN's_distance": {"ZBL": 15.8, "Kr–C": 7.1, "Molière": 9.7}, "of_the_methods_but_Hartree–Fock": {"spread_in_%_of_r²SCAN's_distance": 2.5, "against_ZBL": "all stop the atoms closer together"}}, {"energy_eV": 30, "distance_Å": {"r²SCAN": 1.396, "LDA": 1.374, "PBE0": 1.395, "ωB97M-V": 1.397, "Hartree–Fock": 1.433, "MP2": 1.386, "CCSD(T)": 1.397, "ZBL": 1.505, "Kr–C": 1.433, "Molière": 1.491}, "formulas'_errors_in_%_of_r²SCAN's_distance": {"ZBL": 7.8, "Kr–C": 2.7, "Molière": 6.8}, "of_the_methods_but_Hartree–Fock": {"spread_in_%_of_r²SCAN's_distance": 1.6, "against_ZBL": "all stop the atoms closer together"}}, {"energy_eV": 100, "distance_Å": {"r²SCAN": 1.131, "LDA": 1.123, "PBE0": 1.131, "ωB97M-V": 1.132, "Hartree–Fock": 1.146, "MP2": 1.128, "CCSD(T)": 1.133, "ZBL": 1.168, "Kr–C": 1.134, "Molière": 1.203}, "formulas'_errors_in_%_of_r²SCAN's_distance": {"ZBL": 3.3, "Kr–C": 0.3, "Molière": 6.4}, "of_the_methods_but_Hartree–Fock": {"spread_in_%_of_r²SCAN's_distance": 0.9, "against_ZBL": "all stop the atoms closer together"}}, {"energy_eV": 300, "distance_Å": {"r²SCAN": 0.887, "LDA": 0.884, "PBE0": 0.887, "ωB97M-V": 0.888, "Hartree–Fock": 0.892, "MP2": 0.887, "CCSD(T)": 0.888, "ZBL": 0.901, "Kr–C": 0.882, "Molière": 0.952}, "formulas'_errors_in_%_of_r²SCAN's_distance": {"ZBL": 1.5, "Kr–C": -0.6, "Molière": 7.3}, "of_the_methods_but_Hartree–Fock": {"spread_in_%_of_r²SCAN's_distance": 0.5, "against_ZBL": "all stop the atoms closer together"}}, {"energy_eV": 1000, "distance_Å": {"r²SCAN": 0.636, "LDA": 0.634, "PBE0": 0.635, "ωB97M-V": 0.636, "Hartree–Fock": 0.637, "MP2": 0.635, "CCSD(T)": 0.636, "ZBL": 0.649, "Kr–C": 0.638, "Molière": 0.695}, "formulas'_errors_in_%_of_r²SCAN's_distance": {"ZBL": 2.1, "Kr–C": 0.3, "Molière": 9.3}, "of_the_methods_but_Hartree–Fock": {"spread_in_%_of_r²SCAN's_distance": 0.2, "against_ZBL": "all stop the atoms closer together"}}, {"energy_eV": 3000, "distance_Å": {"r²SCAN": 0.4586, "LDA": 0.458, "PBE0": 0.4586, "ωB97M-V": 0.4587, "Hartree–Fock": 0.4593, "MP2": 0.4585, "CCSD(T)": 0.4586, "ZBL": 0.4581, "Kr–C": 0.4519, "Molière": 0.4834}, "formulas'_errors_in_%_of_r²SCAN's_distance": {"ZBL": -0.1, "Kr–C": -1.5, "Molière": 5.4}, "of_the_methods_but_Hartree–Fock": {"spread_in_%_of_r²SCAN's_distance": 0.2, "against_ZBL": "they disagree on the sign"}}]}, "momentum_transfer_cross_section": {"about": "The classical scattering integral of 1 − cos θ over the impact area, at that energy in the centre-of-mass frame, by our own quadrature. A calculated curve counts only where it's positive, so the pair's attraction is left out. The nuclear stopping is the energy that the moving atom loses to one at rest, integrated over the impact area, and so is that area times half its loss in a head-on collision. It's for the elements' mean masses, and leaves out electronic stopping.", "values": [{"energy_eV": 100, "area_Å²": {"r²SCAN": 4.63, "LDA": 4.55, "PBE0": 4.63, "ωB97M-V": 4.64, "Hartree–Fock": 4.78, "MP2": 4.59, "CCSD(T)": 4.64, "ZBL": 4.99, "Kr–C": 4.67, "Molière": 5.18}, "formulas'_errors_in_%_of_r²SCAN's_area": {"ZBL": 7.7, "Kr–C": 0.7, "Molière": 11.8}, "nuclear_stopping": {"Br on Tc": {"energy_in_the_laboratory_eV": 182, "eV_Å²": {"r²SCAN": 416.0, "ZBL": 449.0}}, "Tc on Br": {"energy_in_the_laboratory_eV": 223, "eV_Å²": {"r²SCAN": 510.0, "ZBL": 550.0}}}}, {"energy_eV": 300, "area_Å²": {"r²SCAN": 2.95, "LDA": 2.93, "PBE0": 2.95, "ωB97M-V": 2.96, "Hartree–Fock": 3.0, "MP2": 2.95, "CCSD(T)": 2.96, "ZBL": 3.04, "Kr–C": 2.91, "Molière": 3.35}, "formulas'_errors_in_%_of_r²SCAN's_area": {"ZBL": 2.9, "Kr–C": -1.6, "Molière": 13.3}, "nuclear_stopping": {"Br on Tc": {"energy_in_the_laboratory_eV": 545, "eV_Å²": {"r²SCAN": 796.0, "ZBL": 820.0}}, "Tc on Br": {"energy_in_the_laboratory_eV": 668, "eV_Å²": {"r²SCAN": 976.0, "ZBL": 1000.0}}}}, {"energy_eV": 1000, "area_Å²": {"r²SCAN": 1.59, "LDA": 1.58, "PBE0": 1.59, "ωB97M-V": 1.59, "Hartree–Fock": 1.59, "MP2": 1.59, "CCSD(T)": 1.59, "ZBL": 1.64, "Kr–C": 1.58, "Molière": 1.87}, "formulas'_errors_in_%_of_r²SCAN's_area": {"ZBL": 3.2, "Kr–C": -0.4, "Molière": 17.9}, "nuclear_stopping": {"Br on Tc": {"energy_in_the_laboratory_eV": 1816, "eV_Å²": {"r²SCAN": 1430.0, "ZBL": 1470.0}}, "Tc on Br": {"energy_in_the_laboratory_eV": 2225, "eV_Å²": {"r²SCAN": 1750.0, "ZBL": 1800.0}}}}, {"energy_eV": 3000, "area_Å²": {"r²SCAN": 0.836, "LDA": 0.833, "PBE0": 0.835, "ωB97M-V": 0.836, "Hartree–Fock": 0.837, "MP2": 0.835, "CCSD(T)": 0.836, "ZBL": 0.852, "Kr–C": 0.827, "Molière": 0.969}, "formulas'_errors_in_%_of_r²SCAN's_area": {"ZBL": 1.9, "Kr–C": -1.0, "Molière": 16.0}, "nuclear_stopping": {"Br on Tc": {"energy_in_the_laboratory_eV": 5448, "eV_Å²": {"r²SCAN": 2250.0, "ZBL": 2300.0}}, "Tc on Br": {"energy_in_the_laboratory_eV": 6676, "eV_Å²": {"r²SCAN": 2760.0, "ZBL": 2810.0}}}}]}, "electronic_states": {"about": "In r²SCAN. The screening is the energy as a share of the bare nuclei's repulsion. The spin is the excess of electrons with one spin over those with the other, or 2S. Where S² is well over S(S + 1), the determinant mixes several spin states, and its spin needn't be the true ground state's. Other methods' spins are given where their lowest configuration's differs. A dipole is positive if the second atom's end is. The next configuration's energy is over the lowest's, and is given only where one that was run lies within 1 eV. It has to differ in its numbers of σ, π, δ or φ electrons, or of doubly filled orbitals.", "values": [{"distance_Å": 0.3, "screening": 0.13, "electrons": "29 σ, 36 π, 12 δ, 1 φ", "spin": 2, "S²": 2.02, "highest_filled_level_eV": -4.5, "dipole_D": 0.26, "next_configuration_eV": 0.35, "starts_tried": 13}, {"distance_Å": 0.35, "screening": 0.101, "electrons": "30 σ, 36 π, 12 δ", "spin": 0, "S²": 0.0, "highest_filled_level_eV": -4.75, "dipole_D": -2.22, "starts_tried": 6}, {"distance_Å": 0.4, "screening": 0.0808, "electrons": "30 σ, 36 π, 12 δ", "spin": 0, "S²": 0.0, "highest_filled_level_eV": -5.25, "dipole_D": -1.51, "starts_tried": 8}, {"distance_Å": 0.45, "screening": 0.066, "electrons": "30 σ, 36 π, 12 δ", "spin": 0, "S²": 0.0, "highest_filled_level_eV": -5.72, "dipole_D": 1.94, "starts_tried": 9}, {"distance_Å": 0.5, "screening": 0.0524, "electrons": "31 σ, 35 π, 12 δ", "spin": 2, "S²": 2.01, "highest_filled_level_eV": -4.43, "dipole_D": -0.96, "next_configuration_eV": 0.11, "starts_tried": 11}, {"distance_Å": 0.6, "screening": 0.0337, "electrons": "32 σ, 34 π, 12 δ", "spin": 2, "S²": 2.01, "highest_filled_level_eV": -4.71, "dipole_D": -2.1, "next_configuration_eV": 0.86, "starts_tried": 13}, {"distance_Å": 0.7, "screening": 0.0231, "electrons": "32 σ, 34 π, 12 δ", "spin": 2, "S²": 2.01, "highest_filled_level_eV": -4.72, "dipole_D": -2.42, "next_configuration_eV": 0.84, "starts_tried": 13}, {"distance_Å": 0.8, "screening": 0.0164, "electrons": "32 σ, 34 π, 12 δ", "spin": 2, "S²": 2.01, "highest_filled_level_eV": -4.59, "dipole_D": -2.41, "next_configuration_eV": 0.45, "starts_tried": 14}, {"distance_Å": 0.9, "screening": 0.0118, "electrons": "32 σ, 34 π, 12 δ", "spin": 2, "S²": 2.0, "highest_filled_level_eV": -4.54, "dipole_D": -1.58, "next_configuration_eV": 0.28, "starts_tried": 15}, {"distance_Å": 1.0, "screening": 0.00834, "electrons": "32 σ, 34 π, 12 δ", "spin": 2, "S²": 2.07, "highest_filled_level_eV": -4.6, "dipole_D": -0.39, "next_configuration_eV": 0.72, "starts_tried": 16}, {"distance_Å": 1.1, "screening": 0.00585, "electrons": "33 σ, 33 π, 12 δ", "spin": 2, "S²": 2.01, "highest_filled_level_eV": -4.14, "dipole_D": -1.55, "next_configuration_eV": 0.16, "starts_tried": 19}, {"distance_Å": 1.2, "screening": 0.00406, "electrons": "34 σ, 32 π, 12 δ", "spin": 0, "S²": 0.0, "highest_filled_level_eV": -4.26, "dipole_D": -1.36, "spin_in_other_methods": {"Hartree–Fock": 4}, "next_configuration_eV": 0.28, "starts_tried": 16}, {"distance_Å": 1.3, "screening": 0.00279, "electrons": "34 σ, 32 π, 12 δ", "spin": 0, "S²": 0.0, "highest_filled_level_eV": -4.49, "dipole_D": -0.72, "spin_in_other_methods": {"Hartree–Fock": 4}, "next_configuration_eV": 0.48, "starts_tried": 19}, {"distance_Å": 1.4, "screening": 0.0019, "electrons": "34 σ, 32 π, 12 δ", "spin": 0, "S²": 0.0, "highest_filled_level_eV": -4.06, "dipole_D": -0.34, "spin_in_other_methods": {"Hartree–Fock": 4}, "next_configuration_eV": 0.05, "starts_tried": 22}, {"distance_Å": 1.5, "screening": 0.00125, "electrons": "34 σ, 33 π, 11 δ", "spin": 2, "S²": 2.01, "highest_filled_level_eV": -4.4, "dipole_D": 0.3, "spin_in_other_methods": {"LDA": 0, "Hartree–Fock": 4, "MP2": 0, "CCSD(T)": 0}, "next_configuration_eV": 0.0, "starts_tried": 30}, {"distance_Å": 1.6, "screening": 0.00076, "electrons": "34 σ, 34 π, 10 δ", "spin": 4, "S²": 6.02, "highest_filled_level_eV": -4.42, "dipole_D": 0.99, "next_configuration_eV": 0.2, "starts_tried": 22}, {"distance_Å": 1.8, "screening": 0.000143, "electrons": "34 σ, 34 π, 10 δ", "spin": 4, "S²": 6.03, "highest_filled_level_eV": -4.23, "dipole_D": 1.51, "next_configuration_eV": 0.28, "starts_tried": 24}, {"distance_Å": 2.0, "screening": -0.00017, "electrons": "34 σ, 34 π, 10 δ", "spin": 4, "S²": 6.02, "highest_filled_level_eV": -4.11, "dipole_D": 2.22, "spin_in_other_methods": {"Hartree–Fock": 6}, "next_configuration_eV": 0.26, "starts_tried": 23}, {"distance_Å": 2.2, "screening": -0.000314, "electrons": "34 σ, 34 π, 10 δ", "spin": 4, "S²": 6.02, "highest_filled_level_eV": -4.07, "dipole_D": 3.13, "spin_in_other_methods": {"Hartree–Fock": 6, "MP2": 6}, "next_configuration_eV": 0.06, "starts_tried": 24}]}, "convergence_with_the_basis": [{"distance_Å": 0.45, "r²SCAN_eV": {"double_zeta": 3199.8, "triple_zeta": 3176.9, "quadruple_zeta": 3173.5}, "triple_over_quadruple_in_%": 0.1}, {"distance_Å": 0.9, "r²SCAN_eV": {"double_zeta": 285.0, "triple_zeta": 283.4, "quadruple_zeta": 282.2}, "triple_over_quadruple_in_%": 0.4}, {"distance_Å": 1.4, "r²SCAN_eV": {"double_zeta": 29.9, "triple_zeta": 29.45, "quadruple_zeta": 29.32}, "triple_over_quadruple_in_%": 0.4}, {"distance_Å": 1.8, "r²SCAN_eV": {"double_zeta": 1.733, "triple_zeta": 1.716, "quadruple_zeta": 1.698}, "triple_over_quadruple_in_%": 1.0}], "against_VASP": {"about": "How close VASP's PAW files can come. These are other runs than those above: r²SCAN without spin and with Fermi smearing of 0.3 eV, for the pair and its atoms, so that both codes treat spin and occupations alike. The values are free energies. VASP had its PBE-made files, a cubic box of 11 Å and the stated cutoff. Its error is against PySCF with all electrons, and includes those of its frozen cores, its overlapping spheres, its cutoff and its box, and that of PySCF's basis. The box's reached 3.5% in tests with Cs, at 3 eV. VASP's error is given as a percentage only where the all-electron repulsion is over 3 eV. A null is a run that didn't converge or finish, as VASP's may not where its spheres overlap far.", "values": [{"distance_Å": 1.0, "all_electrons_eV": 178.3, "VASP_eV": {"Br and Tc at 400 eV": 99.01, "Br and Tc_pv at 400 eV": 139.4, "Br_GW and Tc_sv_GW at 900 eV": 151.1}, "error_in_%": {"Br and Tc at 400 eV": -44.5, "Br and Tc_pv at 400 eV": -21.8, "Br_GW and Tc_sv_GW at 900 eV": -15.3}}, {"distance_Å": 1.1, "all_electrons_eV": 112.6, "VASP_eV": {"Br and Tc at 400 eV": 71.7, "Br and Tc_pv at 400 eV": 95.09, "Br_GW and Tc_sv_GW at 900 eV": 99.42}, "error_in_%": {"Br and Tc at 400 eV": -36.3, "Br and Tc_pv at 400 eV": -15.5, "Br_GW and Tc_sv_GW at 900 eV": -11.7}}, {"distance_Å": 1.2, "all_electrons_eV": 70.68, "VASP_eV": {"Br and Tc at 400 eV": 52.56, "Br and Tc_pv at 400 eV": 65.15, "Br_GW and Tc_sv_GW at 900 eV": 65.03}, "error_in_%": {"Br and Tc at 400 eV": -25.6, "Br and Tc_pv at 400 eV": -7.8, "Br_GW and Tc_sv_GW at 900 eV": -8.0}}, {"distance_Å": 1.3, "all_electrons_eV": 43.96, "VASP_eV": {"Br and Tc at 400 eV": 37.8, "Br and Tc_pv at 400 eV": 43.62, "Br_GW and Tc_sv_GW at 900 eV": 41.6}, "error_in_%": {"Br and Tc at 400 eV": -14.0, "Br and Tc_pv at 400 eV": -0.8, "Br_GW and Tc_sv_GW at 900 eV": -5.4}}, {"distance_Å": 1.4, "all_electrons_eV": 26.75, "VASP_eV": {"Br and Tc at 400 eV": 25.24, "Br and Tc_pv at 400 eV": 27.44, "Br_GW and Tc_sv_GW at 900 eV": 25.79}, "error_in_%": {"Br and Tc at 400 eV": -5.6, "Br and Tc_pv at 400 eV": 2.6, "Br_GW and Tc_sv_GW at 900 eV": -3.6}}, {"distance_Å": 1.5, "all_electrons_eV": 15.55, "VASP_eV": {"Br and Tc at 400 eV": 15.37, "Br and Tc_pv at 400 eV": 16.01, "Br_GW and Tc_sv_GW at 900 eV": 15.19}, "error_in_%": {"Br and Tc at 400 eV": -1.2, "Br and Tc_pv at 400 eV": 3.0, "Br_GW and Tc_sv_GW at 900 eV": -2.3}}, {"distance_Å": 1.6, "all_electrons_eV": 8.211, "VASP_eV": {"Br and Tc at 400 eV": 8.256, "Br and Tc_pv at 400 eV": 8.349, "Br_GW and Tc_sv_GW at 900 eV": 8.084}, "error_in_%": {"Br and Tc at 400 eV": 0.5, "Br and Tc_pv at 400 eV": 1.7, "Br_GW and Tc_sv_GW at 900 eV": -1.5}}, {"distance_Å": 1.8, "all_electrons_eV": 0.302, "VASP_eV": {"Br and Tc at 400 eV": 0.32, "Br and Tc_pv at 400 eV": 0.229, "Br_GW and Tc_sv_GW at 900 eV": 0.268}}, {"distance_Å": 2.0, "all_electrons_eV": -2.87, "VASP_eV": {"Br and Tc at 400 eV": -2.86, "Br and Tc_pv at 400 eV": -2.923, "Br_GW and Tc_sv_GW at 900 eV": -2.891}}, {"distance_Å": 2.2, "all_electrons_eV": -3.902, "VASP_eV": {"Br and Tc at 400 eV": -3.894, "Br and Tc_pv at 400 eV": -3.922, "Br_GW and Tc_sv_GW at 900 eV": -3.91}}]}, "notes_on_the_results": {"doubts": ["r²SCAN's lowest free Tc atom has a hybrid of s and dz², where Hartree–Fock's and CCSD(T)'s is d⁵s². So their curves end in unlike atoms, and r²SCAN's last few eV are less sure, as are the formulas' errors against them.", "At 2.2 Å a coupled-cluster amplitude is over 0.25, so one determinant describes the pair poorly, and MP2 and CCSD(T) are less sure there."]}, "run_times": ["a free atom's levels in PySCF, in r²SCAN and then Hartree–Fock, to choose its frozen core, 2 runs (1 atoms): 5 to 6 s each on 16 vCPUs (AMD EPYC).", "all-electron runs of a free atom in PySCF: a search of its configurations in r²SCAN, and then LDA, PBE0, ωB97M-V, Hartree–Fock, MP2 and CCSD(T), 2 runs (1 atoms): 13 to 128 s each on 16 vCPUs (AMD EPYC).", "all-electron runs of the pair at each distance in PySCF: a search of its configurations in r²SCAN, and then LDA, PBE0, ωB97M-V, Hartree–Fock, MP2 and CCSD(T) (2 atoms): 5,370 s on 32 vCPUs (AMD EPYC).", "a search of the pair's configurations, in all-electron Hartree–Fock in PySCF (2 atoms): 1,652 s on 16 vCPUs (AMD EPYC).", "all-electron runs of a free atom in PySCF, from each high-spin filling of its s and d orbitals: r²SCAN, LDA, PBE0, ωB97M-V, Hartree–Fock, MP2 and CCSD(T) (1 atoms): 650 s on 16 vCPUs (Intel Xeon).", "all-electron runs of the pair in PySCF, in each method, from its free atoms' Hartree–Fock orbitals (2 atoms): 1,551 s on 16 vCPUs (AMD EPYC).", "all-electron r²SCAN single points without spin in PySCF, of the pair and its atoms (2 atoms): 141 s on 16 vCPUs (AMD EPYC)."]}